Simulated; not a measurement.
{"formula": "MgMn2AuN", "space_group": "P4/mmm", "property": "plasma frequency and Fermi velocity", "method": {"name": "r²SCAN", "program": "The DFT code and BoltzTraP2 26.3.1", "known_error": "In our tests on 28 metals, its plasma frequencies missed the measured ones by 13% in the median and were mostly too high, most of all in the magnets Fe and FeSn, at 1.7 and 2.6 times the measured."}, "notes": ["BoltzTraP2 interpolated the bands from 486 irreducible k-points. The sums over the Fermi surface are at 300 K, without spin–orbit coupling. The plasma frequency is Drude's, unscreened. All electrons are taken to have one mean free path λ, which isn't calculated. Correlations that make electrons heavier are left out.", "These are the figures of the magnetic order that is given, and can change much with that order.", "The remaining notes are on the crystal's structure and ground state.", "r²SCAN can give a metal moments that are too large, or that the real one lacks, and can choose the wrong order.", "r²SCAN's large moments on Mn made several metals' volumes over 5% too large in our tests."], "structure": {"cell": {"a": 4.015, "c": 4.28}, "sites": [["Mg", "1a", 0, 0, 0], ["Mn", "2e", 0, 0.5, 0.5], ["Au", "1c", 0.5, 0.5, 0], ["N", "1b", 0, 0, 0.5]], "relaxed_in": "r²SCAN", "starting_structure": "a calculated one from the Alexandria database"}, "values": {"plasma_frequency_eV": 5.26, "rms_fermi_velocity_1e5_m_per_s": 6.53, "resistivity_times_mean_free_path_1e-16_ohm_m2": 12.2, "lowest_plasma_frequency_eV": 5.03, "highest_plasma_frequency_eV": 5.69, "resistivity_times_mean_free_path_along_best_axis_1e-16_ohm_m2": 10.9, "resistivity_times_mean_free_path_along_worst_axis_1e-16_ohm_m2": 13.0}, "ground_state": {"method": "r²SCAN", "program": "dft", "energy_above_hull_meV_per_atom": 29, "magnetic_order": "antiferromagnetic"}, "notes_on_the_results": {"notes": ["The plasma frequency is 5.03 eV in the ab plane and 5.69 along c, with a root mean square of 5.26. On their own k-mesh, these sums have 0.34 states per eV and atom at the Fermi level.", "The resistivity times λ is 13.0 × 10⁻¹⁶ Ω m² in the ab plane and 10.9 along c, with a harmonic mean of 12.2."]}, "run_times": {"this_property": ["r²SCAN single point with band energies, 3 runs (5 atoms, 1,152 k-points, spin-polarised): from 10 s (bands at 196 k-points) to 16 s (bands at 486 k-points) on 16 vCPUs (Intel Xeon), summing to 38 s.", "BoltzTraP2, band interpolation and Boltzmann transport, 2 runs (5 atoms, 6 bands): 13 s (196 irreducible k-points) and 14 s (486 irreducible k-points) on 4 vCPUs (AMD EPYC).", "Together these used 12 vCPU-minutes."]}}